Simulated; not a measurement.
{"property": "XPS core-level shifts at a defect", "host": "zinc-blende InP", "formula": "InP", "space_group": "F-43m", "defect": "N on a site of P next to an interstitial H", "symbol": "N_P–H_i(+1)", "charge": 1, "series": ["Core-level shifts of N in zinc-blende InP", "Core-level shifts of the host's atoms around a guest on a site of P next to an interstitial H in zinc-blende InP"], "method": "Every value is calculated by DFT, and not measured, in the plane-wave PAW program VASP 6.6.1. The cell has 216 sites, on a lattice from r²SCAN in our DFT code, with one mean-value k-point, a cutoff of 410 eV and the PAW files H, In, N and P_GW. The In that gets a hole has In_d instead, whose d shell is in the valence, both with the hole and without, but not in the relaxation or the table of atoms. The start is the lowest state of this charge in an earlier search of many sites, shapes and spins, in r²SCAN and HSE06. Its relaxation is in the meta-GGA r²SCAN, as a closed shell. That state's bonds, charges and core levels are used to choose at most three atoms, within 5.5 Å of the defect. On that structure, r²SCAN, the screened hybrid HSE06 and the GGA PBEsol give each one's binding energy as the difference of two total energies (ΔSCF), without and with a whole core hole. Its electron leaves the cell, the valence electrons relax, and the atoms and the other core electrons are held. The hole has no spin, and there is no spin–orbit coupling. Such an energy holds a constant of the PAW file, so only its shift is given, from a reference in the same supercell. Our own code aligns each cell with the perfect one by its far atoms' core levels, and takes out the potential of a charged defect's images, as Kumagai and Oba's point charges (Phys. Rev. B 89, 195205) in the crystal's calculated static permittivity. Bader charges are from critic2, with the smooth valence density summed in the whole density's basins, so they can differ from all-electron ones. The warm-ups start from neutral atoms' density, which in a charged cell draws a harmless warning from VASP's mixer (BRMIX).", "definitions": "A positive shift is to a higher binding energy. It's that between two peaks of one sample, with one Fermi level, in the limit of few defects. A defect that moves the Fermi level also moves all the peaks together, which isn't counted. A charged defect's own potential is counted, with no screening by free carriers or by a nearby defect of the other sign. The initial-state part is from the Kohn–Sham core level in the ground state, and the screening part is the rest, which is negative where the electrons screen the hole better than at the reference. The final state is the one that an SCF with a closed shell reached, and there are no satellites, widths or intensities. Few atoms lie beside a dilute defect, so a shift doesn't show that its peak could be seen. A small v is a vacancy.", "lab_check": "This method missed its lab check, whose mark was a mean miss of 25%. On 36 shifts of a host's atom with one or two known bonds changed, r²SCAN's mean miss was 0.63 eV, or 56% of the measured shifts' mean size (59% in HSE06 and 52% in PBEsol). Of the 34 that were measured at 0.3 eV or more, it gave 33 the right sign and 1 almost no shift, but it gave the smaller shift of Si–H in silicon the wrong sign. All are lines of O, C, Si, Ge or As, so no metal's line was checked, and none was measured at a lone defect in a bulk crystal. They are of the same bond at a surface, at an interface or in a film, where its strain, screening and charge differ. Our shift was too large in 13 of the 14 where our defect was charged (mostly O–H), and too small in 15 of the 22 where it was neutral. On 6 shifts between two forms of a guest, mostly in heavily doped or implanted samples, r²SCAN's mean miss was 2.55 eV (89%), with every sign right. Most of that miss is from two shifts in SiO₂ between forms of opposite charge, which it made about 2.5 times too large.", "known_error": "In our tests in r²SCAN, a cell about twice as large moved 35 shifts at 16 charged defects by a mean 0.02 eV (1.5% of their mean size) and at most 0.08, and 12 shifts at 6 neutral ones by a mean 0.04 eV (6%) and at most 0.15, at a deep defect in silicon. A cutoff of 600 eV with harder PAW files for the light elements moved 20 shifts by a mean 0.01 eV (0.7%). Like atoms' core levels in the perfect cells differ by up to 0.04 eV, and mostly by under 0.01, so a shift of under 0.1 eV means little. Searching 61 defects again, with three times the random moves, found a lower state at 7 of their 183 stable charges (4%).", "notes": ["H has no core level.", "With one k-point, atoms that should be alike beside a deep defect in silicon can differ in their places and shifts, and the most shifted of them is the one given. This host's narrow gap probably gives it the same error.", "In our tests on a few gas molecules, the frozen core of this PAW file for P made P 2p shifts about 8% larger than all-electron ΔSCF's in PySCF."], "lines": [{"line": "N 1s", "atom": "N2", "which": "the defect's own N", "neighbours_in_r²SCAN": "1 H at 1.03 Å and 3 In at 2.25 Å", "Bader_charge_in_r²SCAN_e": -1.21, "against": "the line of N_P(0) in the same crystal", "shift_eV": {"r²SCAN": 0.93, "HSE06": 0.9, "PBEsol": 0.78}, "agreement_between_methods": "The three methods agree on the sign. They span 0.15 eV, or 17% of their mean size.", "parts_in_r²SCAN_eV": {"initial_state": 0.31, "screening": 0.62}, "alignment_and_images_included_in_r²SCAN_eV": 0.18, "reference_sites_in_r²SCAN": [{"neighbours": "4 In at 2.25 Å", "Bader_charge_e": -1.27}]}, {"line": "In 3d", "atom": "In5", "which": "the In whose bonds the defect changes most, or one of several such, which is on or near a site of its own, 2.3 Å from the nearest part of the defect", "neighbours_in_r²SCAN": "1 N at 2.25 Å and 3 P at 2.54 to 2.58 Å", "Bader_charge_in_r²SCAN_e": 0.97, "against": "the line of In in the perfect crystal", "shift_eV": {"r²SCAN": 0.41, "HSE06": 0.43, "PBEsol": 0.37}, "agreement_between_methods": "The three methods agree on the sign. They span 0.06 eV, or 15% of their mean size.", "parts_in_r²SCAN_eV": {"initial_state": 0.3, "screening": 0.11}, "alignment_and_images_included_in_r²SCAN_eV": 0.15, "reference_sites_in_r²SCAN": [{"neighbours": "4 P at 2.56 Å", "Bader_charge_e": 0.82}]}, {"line": "P 2p", "atom": "P7", "which": "of the P at and around the defect, the one with the largest initial-state shift, which is on or near a site of its own, 3.8 Å from the nearest part of the defect", "neighbours_in_r²SCAN": "4 In at 2.49 to 2.60 Å", "Bader_charge_in_r²SCAN_e": -0.81, "against": "the line of P in the perfect crystal", "shift_eV": {"r²SCAN": 0.42, "HSE06": 0.43, "PBEsol": 0.39}, "agreement_between_methods": "The three methods agree on the sign. They span 0.04 eV, or 10% of their mean size.", "parts_in_r²SCAN_eV": {"initial_state": 0.44, "screening": -0.02}, "alignment_and_images_included_in_r²SCAN_eV": 0.14, "reference_sites_in_r²SCAN": [{"neighbours": "4 In at 2.56 Å", "Bader_charge_e": -0.82}]}], "structure_in_r²SCAN": {"shape": "One H lies between the sites, with 1 N at 1.03 Å and 4 In at 2.58 to 2.67 Å. One N lies 0.43 Å from a 4-fold site of P, with 1 H at 1.03 Å and 3 In at 2.25 Å. Those two atoms are 1.03 Å apart.", "largest_force_eV_per_Å": 0.03, "triplet_above_the_closed_shell_at_this_structure_and_k_point_eV": 1.51, "references": {"N_P(0)": "One N lies on a 4-fold site of P, with 4 In at 2.25 Å."}, "primitive_cell_Å": ["2.9534 -2.9534 0.0000", "-2.9534 0.0000 -2.9533", "2.9534 2.9534 0.0000"], "supercell_matrix": [[-3, -6, -3], [-3, 0, 3], [-3, 0, -3]], "nearest_image_Å": 17.7}, "run_times": ["r²SCAN relaxation in VASP, with core levels and a triplet's single point, 2 runs (216 to 217 atoms): 1,958 to 1,974 s each on 16 vCPUs (AMD EPYC).", "r²SCAN relaxation of the perfect cell in VASP, with core levels (216 atoms): 463 s on 16 vCPUs (Intel Xeon).", "r²SCAN single point in VASP, and its Bader charges in critic2, 3 runs (216 to 217 atoms): 436 to 864 s each on 16 vCPUs (AMD EPYC, Intel Xeon).", "r²SCAN single points without a core hole and with each, in VASP, from a semilocal warm-up, 5 runs (216 to 217 atoms): 1,425 to 2,137 s each on 16 vCPUs (AMD EPYC, Intel Xeon).", "HSE06 single point without a core hole, in VASP, from a semilocal warm-up, 5 runs (216 to 217 atoms): 1,694 to 3,281 s each on 16 vCPUs (AMD EPYC, Intel Xeon).", "HSE06 single point with a core hole, in VASP, from a semilocal warm-up, 6 runs (216 to 217 atoms): 1,943 to 3,234 s each on 16 vCPUs (AMD EPYC, Intel Xeon).", "PBEsol single points without a core hole and with each, in VASP, from a semilocal warm-up, 5 runs (216 to 217 atoms): 555 to 1,543 s each on 16 vCPUs (AMD EPYC).", "PBEsol single point without a core hole, in VASP, from a semilocal warm-up (216 atoms): 196 s on 16 vCPUs (Intel Xeon)."]}